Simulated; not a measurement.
{"formula": "FeAuF6", "space_group": "R-3", "property": "Mössbauer parameters", "of": {"nucleus": "197Au"}, "method": {"name": "r²SCAN", "program": "dft", "known_error": "Those of linear gold(I) were 11 to 38% too small, and those of square-planar gold(III) up to 1.9 mm/s off, most of all where the measured one is near zero. These runs use the DFT code's usual PAW data, as the ground state did."}, "notes": ["The hyperfine field rests on the calculated magnetic order, leaves out its orbital and dipolar parts, which can be as large, and isn't given as a value. It has hardly been tested at this nucleus, and may be several times off.", "Spin–orbit coupling is left out, which can move the gradients at and beside Au. In our tests it moved some heavy elements' by next to nothing, and Bi's in Bi₂Se₃ by over half.", "The gradients are those of the magnetic state, whose order, uneven filling of the orbitals or slight distortion can give a site a gradient or an asymmetry that the structure's symmetry forbids.", "The line was fitted to shifts from −1.47 to +2.45 mm/s, so one outside that range may be further off.", "The remaining notes are on the crystal's structure and ground state.", "r²SCAN+U can choose the wrong magnetic order, or give one to a crystal that really has none."], "caution": "The crystal's structure or ground state is in some doubt; see the notes after the results.", "structure": {"cell": {"a": 5.136, "c": 14.135}, "sites": [["Fe", "3a", 0, 0, 0], ["Au", "3b", 0, 0, 0.5], ["F", "18f", 0.0168, 0.3735, 0.7457]], "relaxed_in": "r²SCAN+U (U = 2.5 eV on Fe)", "starting_structure": "a calculated one, made by putting other elements into a structure from the Materials Project or the Crystallography Open Database and relaxing it with the learned potential PET-OMat"}, "values": {"sites": {"Au": {"isomer_shift_mm_per_s": null, "quadrupole_splitting_mm_per_s": -0.12, "Vzz_1e21_V_per_m2": -1.13, "asymmetry": 0, "Vzz_axis": "along c", "contact_hyperfine_field_T": null}}}, "ground_state": {"method": "r²SCAN+U", "program": "dft", "energy_above_hull_meV_per_atom": 88, "magnetic_order": "ferrimagnetic"}, "notes_on_the_results": {"notes": ["The parameters are for atoms at rest. Velocities are for the γ ray of 77.3 keV. They are calculated without the U, on the structure and in the magnetic order that r²SCAN+U gave. The splitting has the sign of eQVzz, for the ground level's tabulated quadrupole moment Q of +547 mb (Stone, IAEA, INDC(NDS)-0833, 2021).", "At Au the isomer shift comes out as −4.88 mm/s.", "At Au the calculation gives a contact hyperfine field of +197.3 T, counted as positive along the crystal's net spin moment.", "By Löwdin's projections in the DFT code, Au's d orbitals hold 8.80 electrons, and dxy + dx²−y² − (dxz + dyz)/2 − dz² is +0.02, with z along the axis of Vzz. These counts move charge from anions to cations, so they compare only between sites with like neighbours, and to about 0.03 electron. A positive imbalance makes Vzz more positive, but uneven p orbitals, which aren't counted, often outweigh it.", "The isomer shift is against a source in Pt, from the density at the nucleus by a straight line that is fitted to the measured shifts of 12 sites. It misses those by nearly a fifth of their range, so the shift isn't given as a value.", "The remaining notes are on the crystal's structure and ground state.", "The crystal has moments on Au, which has no U, and in our tests on such compounds the gap in r²SCAN+U was typically a third of HSE06's."]}, "run_times": {"this_property": ["r²SCAN single point with electric field gradients (8 atoms, 432 k-points, spin-polarised): 71 s on 4 vCPUs (Intel Xeon).", "r²SCAN single point, 2 runs (8 atoms, spin-polarised): 9 s (98 k-points) and 20 s (432 k-points) on 4 vCPUs (AMD EPYC).", "r²SCAN single point (8 atoms, 432 k-points, spin-polarised): 30 s on 4 vCPUs (AMD EPYC).", "Together these used 8.7 vCPU-minutes."]}}